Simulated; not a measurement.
{"material": "amorphous Si₅₁P₂₆Li₂₃ oxide", "family": "silicate glasses and oxynitrides", "design": {"base": "Si", "second": "Li", "second_percent": 23, "third": "P", "third_percent": 26, "fourth": null, "fourth_percent": 0, "nitrogen": 0}, "nominal_atomic_percent": {"Li": 8.26, "O": 64.09, "P": 9.34, "Si": 18.31}, "method": "One cell of this glass, which learned potentials quenched from the melt and DFT then relaxed. One cell's values scatter about the glass's. Springs kept the hot anions from pairing. So fast a quench leaves more disorder than a real glass has, and the composition may really crystallise or unmix. VASP then calculated the cells in r²SCAN+rVV10 at one k-point, without spin. A cell counts as relaxed if no force is over 0.15 eV/Å. A learned potential proposes how the ions follow a strain or a field, and directions in which it slides are pinned. That can leave one cell's modulus a fifth too high. The moduli are Voigt's averages, an upper bound. Neighbours are counted within 1.32 times the cation's usual distance to its three nearest anions, and their means are over the cations. The mean bond length averages each kind of bond's median. The formation energy is from the elements' crystals and molecules, whose runs had their own cutoff and k-meshes, with no correction. The electrons' responses are plain r²SCAN's. The spectrum is of independent electrons on a finer mesh, with the empty bands raised by HSE06's shift. Tauc's line is fitted where α is 30,000 to 200,000 per cm, and no gap is given where it ends well below the cells' lowest transitions. The index is at 633 nm, from ε∞ in a finite field, with that spectrum's dispersion.", "check_against_measurements": {"summary": "Against measurements on dense films and bulk glasses of oxides and oxynitrides, this method's mean error, and its root-mean-square error in a change, were: density 1% low and 5% (45 cases); Young's modulus 18% low and 21% (29 cases); index 1% high and 3% (34 cases); dielectric constant κ 3% low and 37% (76 cases); Tauc gap 13% low and 23% (31 cases, and 1 with no value). Over amorphous materials of all sorts, they were 1% high and 2% for 50 bond lengths, and 1% high and 13% for 53 coordination numbers. No formation energy or thermal conductivity was compared.", "properties": {"density": {"bar": "met", "least_change_taken_as_resolved": "12%"}, "Young's modulus": {"bar": "missed, with an error in a change of 21% (23% among films), against a bar of 11% and 64% for predicting no change", "least_change_taken_as_resolved": "26%"}, "refractive index": {"bar": "missed, with an error in a change of 4.1% among films, against a bar of 3.5% and 19% for predicting no change", "least_change_taken_as_resolved": "7%"}, "dielectric constant κ": {"bar": "missed, with an error in a change of 37% (45% among films), against a bar of 15% and 90% for predicting no change", "least_change_taken_as_resolved": "45%"}, "Tauc gap": {"bar": "missed, with an error in a change of 23%, against a bar of 9% and 39% for predicting no change", "least_change_taken_as_resolved": "26%"}, "mean bond length": {"bar": "missed, with an error in a change of 2.7% among films, against a bar of 2% and 22% for predicting no change", "least_change_taken_as_resolved": "4%"}, "mean coordination number": {"bar": "missed, with an error in a change of 13% (15% among films), against a bar of 10% and 69% for predicting no change", "least_change_taken_as_resolved": "17%"}}}, "atoms_in_the_cell": {"Li": 9, "O": 65, "P": 9, "Si": 19}, "density_g_per_cm3": 2.224, "youngs_modulus_gpa": 46.519, "mean_coordination": 3.838, "mean_bond_length_angstrom": 1.665, "formation_energy_ev_per_atom": -2.714, "bulk_modulus_gpa": 26.864, "shear_modulus_gpa": 19.201, "failures": [], "structure_from_the_learned_potential": {"cubic_cell_side_angstrom": 11.23, "positions_angstrom": {"Li": [[6.443, 9.17, 5.223], [4.331, 7.736, 3.835], [8.991, 10.675, 5.957], [1.879, 2.172, 3.692], [4.738, 8.368, 6.848], [5.221, 3.191, 4.043], [10.891, 3.256, 5.318], [9.108, 2.467, 6.945], [5.958, 8.105, 8.907]], "O": [[4.611, 5.039, 8.922], [0.01, 2.14, 3.838], [5.457, 1.111, 0.425], [5.377, 7.304, 5.418], [9.932, 0.595, 10.297], [0.66, 10.008, 2.509], [5.441, 4.767, 5.043], [2.243, 5.767, 8.025], [0.906, 10.347, 7.558], [5.957, 10.51, 9.732], [2.819, 3.49, 7.308], [7.542, 6.123, 4.93], [6.318, 1.692, 3.969], [9.497, 5.622, 9.77], [1.162, 0.673, 0.029], [4.172, 1.362, 7.312], [0.432, 7.322, 2.6], [0.359, 6.919, 10.719], [7.337, 8.507, 1.613], [2.935, 6.522, 10.392], [9.222, 7.489, 0.464], [5.16, 2.28, 9.561], [8.471, 3.78, 11.079], [8.557, 9.802, 11.151], [5.24, 9.832, 0.958], [3.303, 2.293, 11.19], [7.088, 10.985, 2.532], [9.754, 8.931, 5.981], [6.217, 9.392, 7.367], [2.488, 0.406, 3.419], [2.427, 9.023, 3.565], [7.325, 10.816, 5.054], [0.336, 7.312, 5.196], [9.284, 3.122, 2.292], [7.118, 7.864, 10.354], [10.281, 0.771, 6.46], [1.674, 1.305, 6.369], [9.607, 6.431, 6.464], [10.522, 9.398, 9.481], [10.295, 0.804, 1.691], [9.853, 5.816, 3.928], [0.6, 4.419, 6.587], [6.045, 3.356, 7.449], [0.117, 7.8, 7.588], [9.098, 3.901, 5.659], [6.655, 0.868, 7.769], [5.538, 9.054, 3.513], [3.508, 11.011, 10.508], [3.124, 3.634, 3.857], [4.263, 7.579, 8.358], [8.345, 10.453, 8.588], [0.842, 10.481, 4.988], [10.316, 5.214, 1.013], [5.386, 3.668, 0.505], [9.036, 3.38, 8.621], [1.754, 8.691, 9.456], [2.12, 1.512, 8.969], [6.44, 5.893, 7.119], [7.152, 4.901, 9.373], [1.127, 5.098, 3.84], [3.325, 6.208, 3.379], [2.776, 5.394, 5.678], [10.875, 2.809, 0.159], [2.088, 8.368, 0.864], [8.783, 1.057, 3.816]], "P": [[6.101, 5.989, 5.549], [2.001, 4.751, 6.89], [8.573, 4.344, 9.623], [7.964, 8.381, 0.216], [1.655, 10.457, 3.675], [4.881, 2.467, 11.108], [10.486, 7.688, 6.289], [2.712, 5.054, 4.074], [7.279, 0.562, 3.9]], "Si": [[10.874, 1.186, 0.247], [9.331, 10.41, 9.84], [1.809, 7.625, 10.678], [1.422, 8.542, 2.3], [10.173, 6.328, 11.093], [6.228, 9.612, 2.248], [5.052, 10.877, 11.004], [3.578, 6.296, 8.91], [6.739, 10.554, 8.284], [6.02, 4.775, 8.204], [8.982, 5.401, 5.267], [9.969, 1.779, 2.983], [2.502, 1.045, 10.47], [9.743, 3.712, 0.895], [5.513, 1.948, 7.998], [0.112, 6.365, 3.86], [2.657, 1.875, 7.492], [0.487, 0.167, 6.36], [0.53, 9.11, 8.498]]}}, "structure_relaxed_by_dft": {"cubic_cell_side_angstrom": 11.265, "positions_angstrom": {"Li": [[6.457, 9.204, 5.243], [4.41, 7.703, 3.829], [9.03, 10.683, 5.959], [1.881, 2.184, 3.648], [4.768, 8.389, 6.866], [5.229, 3.197, 4.088], [10.942, 3.278, 5.335], [9.158, 2.467, 6.978], [5.974, 8.143, 8.953]], "O": [[4.625, 5.06, 8.946], [0.005, 2.138, 3.857], [5.48, 1.132, 0.39], [5.437, 7.322, 5.438], [9.955, 0.607, 10.338], [0.643, 10.037, 2.517], [5.456, 4.788, 5.085], [2.258, 5.783, 8.051], [0.916, 10.354, 7.555], [5.967, 10.536, 9.758], [2.796, 3.5, 7.349], [7.574, 6.107, 4.962], [6.352, 1.69, 4.009], [9.505, 5.645, 9.81], [1.156, 0.679, 0.017], [4.177, 1.388, 7.292], [0.443, 7.335, 2.622], [0.348, 6.943, 10.741], [7.38, 8.565, 1.61], [2.936, 6.552, 10.417], [9.252, 7.526, 0.456], [5.118, 2.272, 9.562], [8.505, 3.791, 11.11], [8.592, 9.834, 11.176], [5.277, 9.889, 0.964], [3.309, 2.286, 11.227], [7.109, 11.031, 2.552], [9.785, 8.941, 6.017], [6.245, 9.426, 7.39], [2.481, 0.403, 3.404], [2.423, 9.064, 3.566], [7.367, 10.844, 5.06], [0.334, 7.331, 5.227], [9.324, 3.134, 2.298], [7.141, 7.9, 10.401], [10.306, 0.749, 6.484], [1.665, 1.305, 6.4], [9.642, 6.442, 6.483], [10.551, 9.45, 9.491], [10.334, 0.816, 1.698], [9.893, 5.83, 3.952], [0.598, 4.456, 6.614], [6.063, 3.369, 7.48], [0.105, 7.813, 7.621], [9.142, 3.899, 5.676], [6.655, 0.874, 7.804], [5.568, 9.077, 3.513], [3.519, 11.039, 10.556], [3.131, 3.648, 3.888], [4.277, 7.6, 8.38], [8.36, 10.508, 8.626], [0.853, 10.526, 4.991], [10.34, 5.238, 1.012], [5.389, 3.688, 0.443], [9.074, 3.404, 8.655], [1.744, 8.72, 9.485], [2.145, 1.492, 8.994], [6.469, 5.902, 7.147], [7.175, 4.897, 9.404], [1.139, 5.12, 3.879], [3.331, 6.218, 3.419], [2.784, 5.391, 5.712], [10.91, 2.824, 0.165], [2.067, 8.392, 0.863], [8.805, 1.065, 3.814]], "P": [[6.138, 5.998, 5.583], [1.999, 4.766, 6.925], [8.601, 4.358, 9.657], [7.999, 8.419, 0.213], [1.647, 10.495, 3.673], [4.879, 2.476, 11.11], [10.52, 7.7, 6.32], [2.72, 5.066, 4.113], [7.313, 0.566, 3.918]], "Si": [[10.905, 1.198, 0.248], [9.361, 10.458, 9.866], [1.799, 7.648, 10.706], [1.413, 8.57, 2.307], [10.196, 6.353, 11.126], [6.262, 9.652, 2.252], [5.072, 10.919, 11.034], [3.588, 6.317, 8.938], [6.758, 10.594, 8.313], [6.04, 4.79, 8.238], [9.024, 5.405, 5.291], [9.999, 1.789, 2.992], [2.507, 1.037, 10.503], [9.775, 3.73, 0.898], [5.511, 1.959, 8.007], [0.118, 6.385, 3.888], [2.656, 1.881, 7.514], [0.488, 0.157, 6.374], [0.525, 9.136, 8.515]]}}, "run_times": ["melt and quench on the learned potential PET-MAD-S 1.6 (with VASP's single points, to correct its pressure), 6 runs (101 to 104 atoms): 7,236 to 11,469 s each on 4 vCPUs (AMD EPYC).", "r²SCAN+rVV10 relaxation in VASP, 6 runs (101 to 104 atoms): 268 to 1,427 s each on 16 vCPUs (AMD EPYC, Intel Xeon).", "r²SCAN response to a field in VASP, 4 runs (101 to 102 atoms): 631 to 1,847 s each on 16 vCPUs (AMD EPYC, Intel Xeon).", "r²SCAN response to a field in VASP (again, by damped steps, as the Born charges had missed their sum rule), 3 runs (101 to 102 atoms): 1,430 to 2,317 s each on 16 vCPUs (AMD EPYC, Intel Xeon).", "r²SCAN+rVV10 force constants in VASP, 4 runs (101 to 102 atoms): 452 to 843 s each on 16 vCPUs (AMD EPYC, Intel Xeon).", "r²SCAN+rVV10 elastic constants in VASP, 6 runs (101 to 104 atoms): 625 to 1,243 s each on 16 vCPUs (AMD EPYC, Intel Xeon).", "HSE06 levels in VASP, 4 runs (101 to 102 atoms): 145 to 185 s each on 16 vCPUs (AMD EPYC).", "r²SCAN optical spectrum in VASP, 4 runs (101 to 102 atoms): 459 to 785 s each on 16 vCPUs (AMD EPYC, Intel Xeon)."]}